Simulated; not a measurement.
{"material": "amorphous SiO₂/largely crystalline HfO₂ with an oxide layer of 50% Mg and 50% Po, at 10.9×10¹⁴ cations/cm²", "family": "thinner and thicker dipole layers between amorphous silica and largely crystalline hafnia", "design": {"dopant": "Mg", "codopant": "Po", "share": 50, "cations": 12}, "added_cations_1e14_per_cm2": {"Mg": 5.44, "Po": 5.44}, "method": "Learned potentials made this structure. NEP89 quenched the two films, and PET-MAD relaxed them, and then, with every mass set to 25 u, melted the middle of the stack at 5000 K, held it at 3200 K for 4.5 ps, cooled it to 1400 K in 9 ps and then to 100 K, and relaxed it. r²SCAN at 500 eV (PAW, Γ point, dipole correction) then relaxed it for up to 12 steps, towards 0.12 eV/Å. Atoms tagged 0 stayed where the potentials put them, and those tagged 2 moved as one body. The undoped stacks' and crystalline oxides' values were calculated beforehand in the DFT code, with the same PAW files. A threshold shift is the vacuum step of a blank, which is the same stack with a layer of HfO₂, less this stack's. The blank's layer has as many cations as this one. What HSE06 adds to the blank is taken from a blank with eight. No cell was tested for whether bonds still join the silica to the hafnia.", "check_against_measurements": "At this dose the method failed its check. With La, Al and Y, mean shifts from the blank were 0.37 V off, where predicting no shift gives 0.29, though the three came out in the measured order. From the stack with no layer, which wasn't the check's zero, they were 0.20 V off. The measured values were interpolated or scaled from other doses, and the other elements and quantities are unchecked at this one. Measured with Mg alone, in other stacks: −0.2 V (Ritzenthaler et al., ICICDT 2015) and −0.5 V (Sato et al., VLSI Symposium 2008), both at unknown doses. No measured shift was compared for Po.", "limits": "There is no silicon channel, gate metal or fixed charge, and the layer was put at the interface by hand. The potentials have no explicit long-range electrostatics. PET-MAD's energies favour large dipoles more than r²SCAN's do, so it probably exaggerates differences between layers. The slab's free faces can set its gap. The melt's height is fixed by an assumed volume for each oxide, which the added thickness mostly repeats.", "note": "This is one small glass. Its step scatters from glass to glass by 0.6 to 1.2 V, depending on the layer, so only the mean of many is a prediction. A state's shares are as the DFT code divides it among the atoms, and another division would give other shares.", "zero_of_the_shifts": "The blank only adds HfO₂ to HfO₂, which should shift nothing, yet its vacuum step lies 0.41 ± 0.05 V from that of the stack with no layer, for an unknown cause. So the zero of these shifts is unsure by about that much, and those from the blank were mostly more negative than the measured ones.", "threshold_shift_of_all_cells_V": {"mean": -0.661, "standard_error": 0.072, "cells": 127, "mean_from_the_stack_with_no_layer": -0.252}, "r2SCAN": {"vacuum_step_hafnia_less_silica_eV": -1.758, "slab_gap_eV": 3.212, "highest_filled_state_shares": {"O": 0.85, "Si": 0.01, "Hf": 0.02, "Po": 0.11, "Mg": 0.01}, "lowest_empty_state_shares": {"O": 0.47, "Si": 0.01, "Hf": 0.03, "Po": 0.48, "Mg": 0.01}, "threshold_shift_V": 0.041, "largest_force_left_eV_per_angstrom": 0.205, "dopants": {"Mg": {"effective_coordination_number": 4.45, "oxygen_bond_angstrom": 2.042, "share_of_its_oxygens_on_Si": 0.4, "share_of_its_oxygens_on_Hf": 0.52}, "Po": {"effective_coordination_number": 3.92, "oxygen_bond_angstrom": 2.098, "share_of_its_oxygens_on_Si": 0.27, "share_of_its_oxygens_on_Hf": 0.64}}, "Si_O_Si_bridges": 38, "oxygens_on_one_Si": 20, "O_O_bonds": 0}, "structure_from_the_learned_potentials": {"cell_angstrom": [10.5, 10.5, 30.0], "elements": "O O Si O O O O O O Si Si Si Si O O Si O Si O O O Si Si O O Si O O Si O O O O Si O Si Si O O Si O O O O O O O O Si O O O Si O O O O Si Si Si Si O Si Si O O O O O Si O O Hf O O Hf O Hf Hf O O O Hf Hf O O Hf O Hf O Hf O O O Hf O Hf O O O O O Hf O O O O O O O O O O O O O O O O Hf O O Hf Hf O O O Hf O O Hf Hf O O O Hf O O Hf Hf O Hf Hf Hf Po Mg O Po O Po O Po O O O Mg O O Po Mg O Mg O O O O O O Mg Mg O O Po O", "tags": "110010010100100011101110111010101001111001101001011001010110000100111010212121212121211122222212111112212222111211112111111211222211222212212122111111111111111111111111111111", "positions_angstrom": [[0.154, 9.387, 12.493], [4.52, 8.4, 10.003], [0.344, 5.976, 6.254], [9.718, 9.804, 5.443], [3.262, 3.519, 12.126], [4.152, 6.838, 7.941], [7.251, 0.693, 5.327], [8.093, 3.782, 11.458], [0.529, 8.757, 7.562], [1.206, 8.696, 11.496], [0.458, 9.596, 8.934], [3.5, 6.407, 6.514], [4.599, 4.51, 12.216], [6.832, 5.11, 6.804], [0.654, 3.058, 7.986], [5.507, 4.121, 6.673], [6.941, 10.17, 9.824], [1.55, 6.425, 16.158], [7.765, 5.42, 9.194], [6.113, 8.684, 7.947], [1.53, 2.504, 10.35], [5.367, 3.075, 9.689], [8.16, 5.23, 10.744], [4.323, 5.068, 6.057], [4.196, 6.035, 12.488], [3.226, 10.237, 12.968], [1.399, 8.3, 18.675], [5.189, 3.599, 8.181], [0.414, 2.09, 9.271], [5.562, 2.706, 5.801], [7.235, 6.234, 11.618], [8.28, 10.356, 7.53], [2.653, 0.954, 12.042], [6.818, 10.139, 8.214], [4.544, 0.043, 5.411], [10.448, 6.061, 12.205], [1.533, 9.641, 17.719], [7.068, 10.12, 16.381], [7.4, 8.746, 12.288], [5.759, 1.071, 5.964], [3.595, 9.379, 7.561], [1.156, 7.039, 11.643], [7.167, 2.079, 14.993], [9.48, 6.137, 7.184], [2.284, 10.266, 14.298], [8.721, 3.647, 7.535], [3.735, 7.748, 5.552], [9.722, 9.185, 9.84], [0.486, 8.895, 5.927], [9.445, 2.108, 9.953], [9.732, 5.62, 10.829], [1.92, 6.02, 6.732], [4.563, 8.34, 8.365], [6.788, 2.334, 9.861], [1.916, 9.595, 5.483], [5.27, 4.339, 10.719], [0.292, 7.362, 5.358], [7.707, 7.239, 12.79], [2.911, 2.264, 11.151], [8.717, 0.44, 6.059], [3.476, 9.358, 5.933], [0.119, 4.393, 5.776], [10.071, 3.192, 6.77], [8.083, 2.278, 10.855], [9.642, 1.796, 6.057], [0.574, 0.648, 8.558], [6.533, 6.799, 16.904], [1.662, 9.121, 9.988], [6.954, 8.422, 20.327], [8.234, 5.179, 7.671], [0.456, 4.819, 13.084], [5.866, 0.78, 7.56], [6.699, 5.93, 23.146], [0.159, 6.473, 17.074], [4.95, 7.044, 22.855], [6.62, 6.916, 19.072], [6.698, 4.557, 24.618], [4.984, 4.356, 20.564], [1.452, 3.267, 24.246], [2.937, 6.66, 16.987], [3.201, 4.558, 24.617], [6.941, 0.51, 21.051], [8.451, 8.517, 24.242], [1.424, 4.294, 20.535], [1.453, 9.772, 22.659], [2.715, 8.829, 12.222], [10.214, 6.826, 19.163], [4.952, 8.171, 18.609], [3.199, 5.93, 23.144], [3.2, 9.807, 24.618], [10.2, 0.684, 23.142], [10.2, 4.56, 24.619], [3.2, 2.117, 24.673], [6.7, 7.366, 24.671], [1.402, 9.539, 20.601], [1.452, 4.521, 22.662], [0.493, 9.371, 14.551], [10.109, 8.364, 20.487], [8.666, 7.959, 17.986], [6.739, 3.169, 20.863], [1.266, 7.525, 14.998], [8.448, 4.522, 22.663], [8.451, 3.266, 24.246], [3.108, 8.374, 20.572], [10.2, 2.118, 24.67], [3.199, 7.366, 24.669], [4.95, 1.795, 22.856], [10.2, 7.369, 24.67], [10.09, 3.195, 20.448], [0.388, 9.769, 16.625], [10.008, 2.423, 16.892], [8.449, 9.771, 22.658], [8.573, 0.362, 18.854], [10.231, 0.389, 21.06], [1.491, 2.913, 18.93], [3.227, 3.154, 20.729], [8.45, 7.046, 22.855], [1.476, 5.757, 19.174], [6.681, 5.725, 20.93], [8.398, 4.336, 20.508], [3.015, 0.462, 20.9], [4.934, 5.693, 19.044], [10.121, 1.941, 18.784], [6.7, 0.681, 23.146], [8.168, 2.956, 18.693], [9.122, 4.465, 15.343], [10.2, 9.81, 24.612], [1.451, 8.517, 24.242], [4.95, 9.768, 22.661], [1.452, 1.798, 22.855], [8.516, 9.694, 20.582], [3.259, 6.941, 19.146], [4.951, 4.519, 22.66], [6.701, 2.116, 24.672], [6.701, 9.808, 24.617], [4.951, 8.514, 24.244], [10.159, 5.67, 20.974], [8.45, 1.797, 22.854], [3.2, 0.681, 23.146], [5.071, 9.826, 17.114], [1.45, 7.046, 22.854], [6.728, 1.683, 19.448], [10.199, 5.932, 23.146], [4.951, 3.266, 24.244], [0.295, 3.586, 14.796], [5.715, 9.543, 11.208], [4.818, 1.19, 16.495], [5.212, 2.806, 15.193], [9.036, 8.558, 15.271], [5.156, 6.589, 15.358], [9.308, 6.915, 13.043], [3.289, 1.727, 19.201], [4.822, 10.202, 12.864], [4.844, 8.519, 15.509], [8.063, 1.109, 11.967], [3.529, 7.291, 11.27], [6.992, 6.887, 14.246], [6.196, 4.091, 16.34], [8.64, 6.781, 16.13], [8.526, 9.893, 11.062], [5.317, 0.228, 19.017], [8.108, 3.221, 16.569], [5.576, 4.009, 13.4], [9.481, 0.42, 14.652], [1.085, 0.262, 18.868], [8.439, 5.707, 18.99], [5.085, 2.887, 19.04], [1.654, 4.854, 15.633], [4.986, 9.362, 20.546], [8.882, 9.764, 17.079], [3.042, 9.874, 17.344], [3.243, 5.653, 20.98], [7.526, 0.127, 14.335], [4.152, 2.06, 10.108]]}, "structure_after_r2SCAN": {"cell_angstrom": [10.5, 10.5, 30.0], "elements": "O O Si O O O O O O Si Si Si Si O O Si O Si O O O Si Si O O Si O O Si O O O O Si O Si Si O O Si O O O O O O O O Si O O O Si O O O O Si Si Si Si O Si Si O O O O O Si O O Hf O O Hf O Hf Hf O O O Hf Hf O O Hf O Hf O Hf O O O Hf O Hf O O O O O Hf O O O O O O O O O O O O O O O O Hf O O Hf Hf O O O Hf O O Hf Hf O O O Hf O O Hf Hf O Hf Hf Hf Po Mg O Po O Po O Po O O O Mg O O Po Mg O Mg O O O O O O Mg Mg O O Po O", "tags": "110010010100100011101110111010101001111001101001011001010110000100111010212121212121211122222212111112212222111211112111111211222211222212212122111111111111111111111111111111", "positions_angstrom": [[0.222, 9.788, 12.376], [4.53, 8.436, 10.001], [0.344, 5.976, 6.254], [9.718, 9.804, 5.443], [3.196, 3.884, 11.96], [4.152, 6.838, 7.941], [7.251, 0.693, 5.327], [8.263, 3.978, 11.437], [0.529, 8.757, 7.562], [1.229, 8.997, 11.39], [0.458, 9.596, 8.934], [3.5, 6.407, 6.514], [4.62, 4.728, 12.104], [6.832, 5.11, 6.804], [0.654, 3.058, 7.986], [5.507, 4.121, 6.673], [6.996, 10.251, 9.809], [1.803, 6.936, 15.972], [7.806, 5.489, 9.189], [6.113, 8.684, 7.947], [1.542, 2.561, 10.318], [5.406, 3.233, 9.709], [8.277, 5.427, 10.719], [4.323, 5.068, 6.057], [4.317, 6.248, 12.513], [3.334, 10.507, 12.925], [1.708, 8.943, 18.432], [5.189, 3.599, 8.181], [0.437, 2.095, 9.256], [5.562, 2.706, 5.801], [7.372, 6.448, 11.593], [8.28, 10.356, 7.53], [2.738, 1.302, 12.153], [6.818, 10.139, 8.214], [4.544, 0.043, 5.411], [10.574, 6.335, 12.118], [1.804, 10.27, 17.456], [7.266, 10.694, 16.231], [7.49, 8.994, 12.243], [5.759, 1.071, 5.964], [3.595, 9.379, 7.561], [1.256, 7.337, 11.569], [7.36, 2.646, 14.861], [9.48, 6.137, 7.184], [2.448, 10.559, 14.289], [8.721, 3.647, 7.535], [3.735, 7.748, 5.552], [9.859, 9.135, 9.992], [0.486, 8.895, 5.927], [9.469, 2.113, 9.953], [9.838, 5.857, 10.764], [1.92, 6.02, 6.732], [4.563, 8.34, 8.365], [6.834, 2.516, 9.908], [1.916, 9.595, 5.483], [5.302, 4.579, 10.62], [0.292, 7.362, 5.358], [7.85, 7.505, 12.722], [2.931, 2.507, 11.134], [8.717, 0.44, 6.059], [3.476, 9.358, 5.933], [0.119, 4.393, 5.776], [10.071, 3.192, 6.77], [8.151, 2.484, 10.843], [9.642, 1.796, 6.057], [0.574, 0.648, 8.558], [6.8, 7.519, 16.757], [1.774, 9.319, 9.892], [7.248, 9.144, 20.104], [8.234, 5.179, 7.671], [0.687, 5.134, 12.97], [5.866, 0.78, 7.56], [7.033, 6.656, 22.85], [0.429, 7.027, 16.9], [5.284, 7.769, 22.559], [6.962, 7.62, 18.873], [7.032, 5.283, 24.322], [5.294, 5.037, 20.266], [1.786, 3.992, 23.95], [3.212, 7.285, 16.746], [3.535, 5.283, 24.32], [7.284, 1.236, 20.76], [8.785, 9.242, 23.946], [1.754, 4.949, 20.26], [1.787, 10.497, 22.363], [2.729, 9.149, 12.162], [10.524, 7.511, 18.941], [5.245, 8.867, 18.4], [3.533, 6.656, 22.847], [3.534, 10.533, 24.322], [10.534, 1.409, 22.846], [10.534, 5.285, 24.322], [3.535, 2.842, 24.376], [7.035, 8.092, 24.374], [1.73, 10.233, 20.331], [1.786, 5.247, 22.366], [0.614, 9.77, 14.392], [10.438, 9.082, 20.245], [8.941, 8.589, 17.831], [7.044, 3.865, 20.576], [1.43, 7.932, 14.755], [8.783, 5.247, 22.367], [8.785, 3.992, 23.949], [3.413, 9.07, 20.32], [10.534, 2.844, 24.374], [3.534, 8.092, 24.372], [5.284, 2.52, 22.559], [10.534, 8.095, 24.374], [10.417, 3.886, 20.228], [0.608, 10.295, 16.419], [10.373, 2.992, 16.675], [8.783, 10.497, 22.362], [8.871, 1.011, 18.56], [10.547, 1.15, 20.723], [1.793, 3.561, 18.674], [3.562, 3.844, 20.426], [8.784, 7.771, 22.558], [1.802, 6.425, 18.937], [7.009, 6.423, 20.648], [8.718, 5.006, 20.238], [3.328, 1.174, 20.6], [5.253, 6.383, 18.758], [10.456, 2.564, 18.621], [7.034, 1.406, 22.849], [8.533, 3.598, 18.463], [9.498, 5.011, 15.174], [10.534, 10.535, 24.315], [1.786, 9.242, 23.946], [5.284, 10.494, 22.365], [1.786, 2.524, 22.559], [8.834, 10.389, 20.292], [3.559, 7.613, 18.929], [5.285, 5.245, 22.364], [7.035, 2.842, 24.375], [7.035, 10.533, 24.321], [5.285, 9.24, 23.948], [10.465, 6.368, 20.694], [8.784, 2.523, 22.558], [3.534, 1.406, 22.85], [5.33, 10.428, 16.902], [1.784, 7.772, 22.557], [7.031, 2.376, 19.165], [10.533, 6.657, 22.85], [5.285, 3.991, 23.948], [0.644, 4.033, 14.747], [5.757, 9.597, 11.164], [5.028, 1.81, 16.226], [5.464, 3.556, 15.205], [9.227, 8.955, 15.114], [5.375, 7.177, 15.351], [9.456, 7.21, 12.958], [3.606, 2.393, 18.899], [4.913, 10.404, 12.746], [5.107, 9.099, 15.302], [8.113, 1.332, 11.977], [3.456, 7.47, 11.335], [7.166, 7.182, 14.182], [6.713, 4.795, 16.173], [8.871, 7.238, 16.024], [8.596, 10.102, 11.009], [5.582, 0.936, 18.766], [8.465, 3.791, 16.359], [5.608, 3.957, 13.142], [9.566, 0.879, 14.567], [1.407, 0.92, 18.583], [8.748, 6.341, 18.708], [5.394, 3.571, 18.726], [1.988, 5.347, 15.535], [5.28, 10.061, 20.288], [9.11, 10.353, 16.802], [3.311, 10.521, 17.101], [3.587, 6.359, 20.697], [7.623, 0.723, 14.158], [4.209, 2.231, 10.172]]}, "run_times": ["melt and quench of 2 cells with the learned potential PET-MAD, 64 runs (174 atoms): 2,159 to 5,844 s each on 4 vCPUs (AMD EPYC, Intel Xeon).", "r²SCAN relaxation, 128 runs (174 atoms): 508 to 2,954 s each on 16 vCPUs (AMD EPYC, Intel Xeon).", "HSE06 single point, 4 runs (174 atoms): 959 to 1,443 s each on 16 vCPUs (AMD EPYC)."]}